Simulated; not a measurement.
{"formula": "NbRuB", "space_group": "Pmma", "property": "plasma frequency and Fermi velocity", "method": {"name": "r²SCAN", "program": "The DFT code and BoltzTraP2 26.3.1", "known_error": "In our tests on 28 metals, its plasma frequencies missed the measured ones by 13% in the median and were mostly too high, most of all in the magnets Fe and FeSn, at 1.7 and 2.6 times the measured."}, "notes": ["BoltzTraP2 interpolated the bands from 180 irreducible k-points. The sums over the Fermi surface are at 300 K, without spin–orbit coupling. The plasma frequency is Drude's, unscreened. All electrons are taken to have one mean free path λ, which isn't calculated. Correlations that make electrons heavier are left out."], "caution": "The crystal's structure or ground state is in some doubt; see the notes after the results.", "structure": {"cell": {"a": 10.908, "b": 3.149, "c": 6.369}, "sites": [["Nb", "2e", 0.25, 0, 0.1434], ["Nb", "4i", 0.0439, 0, 0.7771], ["Ru", "2f", 0.25, 0.5, 0.7966], ["Ru", "4j", 0.1254, 0.5, 0.4273], ["B", "2e", 0.25, 0, 0.5491], ["B", "4j", 0.0826, 0.5, 0.0493]], "relaxed_in": "r²SCAN", "starting_structure": "a calculated one from the Materials Project"}, "values": {"plasma_frequency_eV": 3.24, "rms_fermi_velocity_1e5_m_per_s": 3.04, "resistivity_times_mean_free_path_1e-16_ohm_m2": 15.5, "lowest_plasma_frequency_eV": 1.91, "highest_plasma_frequency_eV": 4.67, "resistivity_times_mean_free_path_along_best_axis_1e-16_ohm_m2": 7.96, "resistivity_times_mean_free_path_along_worst_axis_1e-16_ohm_m2": 36.4}, "ground_state": {"method": "r²SCAN", "program": "dft", "energy_above_hull_meV_per_atom": 9, "magnetic_order": "none"}, "notes_on_the_results": {"notes": ["The plasma frequency is 4.67 eV along b, 2.46 along a and 1.91 along c, with a root mean square of 3.24.", "The resistivity times λ is 7.96 × 10⁻¹⁶ Ω m² along b, 24.7 along a and 36.4 along c, with a harmonic mean of 15.5.", "The remaining notes are on the crystal's structure and ground state.", "Learned potentials relaxed some other structures of this formula and put them higher, and DFT didn't calculate them, so one may still be lower."]}, "run_times": {"this_property": ["r²SCAN single point with band energies, 3 runs (18 atoms, 210 k-points): from 15 s (bands at 180 k-points) to 28 s (bands at 320 k-points) on 16 vCPUs (AMD EPYC), summing to 66 s.", "BoltzTraP2, band interpolation and Boltzmann transport, 2 runs (18 atoms, 9 bands): 4 s (72 irreducible k-points) and 4 s (180 irreducible k-points) on 4 vCPUs (AMD EPYC).", "Together these used 18 vCPU-minutes."]}}